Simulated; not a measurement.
{"formula": "CaMn7O12", "space_group": "Im-3", "property": "band gap", "method": {"name": "HSE06, without phonons or spin–orbit coupling", "program": "dft", "known_error": "In our tests HSE06 and r²SCAN disagreed on which magnets are half-metals, as on Co₂MnSi and Co₂FeSi, and we have no test of one spin's gap against measurement."}, "notes": ["HSE06 exaggerates a metal's splitting of the spins, and can make a half-metal of one that really has no such gap, or no moments.", "The calculation keeps the crystal's symmetry, so it could miss a gap that needs orbitals or charges to order, or atoms to pair.", "The remaining notes are on the crystal's structure and ground state.", "r²SCAN+U can choose the wrong magnetic order, or give one to a crystal that really has none."], "caution": "The crystal's structure or ground state is in some doubt; see the notes after the results.", "values": {"band_gap_eV": 0.0, "gap_of_one_spin_eV": 4.74, "sizes_of_the_largest_moments_within_atomic_spheres_μB": {"Mn": 3.43}}, "structure": {"cell": {"a": 7.388}, "sites": [["Ca", "2a", 0, 0, 0], ["Mn", "6b", 0, 0.5, 0.5], ["Mn", "8c", 0.25, 0.25, 0.25], ["O", "24g", 0, 0.1783, 0.309]], "relaxed_in": "r²SCAN+U (U = 1.7 eV on Mn)", "starting_structure": "a calculated one from the Materials Project"}, "ground_state": {"method": "r²SCAN+U", "program": "dft", "energy_above_hull_meV_per_atom": 0, "band_gap_eV": 0.0, "magnetic_order": "ferromagnetic", "kind_of_order_is_decided_in_this_method": false}, "notes_on_the_results": {"notes": ["It is a half-metal in HSE06: the minority spin has a gap of 4.74 eV, with the Fermi level about 2.7 eV above the gap's lower edge.", "In r²SCAN+U it is a half-metal too.", "The remaining notes are on the crystal's structure and ground state.", "The Mn ions lie on a symmetry axis and, by a rough count from the net moment, may have their d level partly filled, and no run started from a Jahn–Teller distortion that alternates from ion to ion. So r²SCAN+U could have missed a gap that needs such a distortion, or an order of the orbitals or charges.", "The ground state's Fermi level lies about 1.0 eV above a gap of about 0.5 eV, with 3 electrons between them for every 20 atoms.", "The crystal comes out as a metal with its U, which suits insulators: a U favours moments, and an order of charges or orbitals that would open a gap can be missed."]}, "run_times": {"this_property": ["HSE06 single point with band energies (20 atoms, 5×5×5 k-mesh, bands at 6 k-points, spin-polarised): 4.2 min on 16 vCPUs (AMD EPYC).", "HSE06 single point with band energies (20 atoms, 5×5×5 k-mesh, bands at 6 k-points, spin-polarised): 3.2 min on 32 vCPUs (AMD EPYC).", "PBEsol+U single point, 6 runs (20 atoms, 3×3×3 k-mesh, spin-polarised): 6 to 12 s each on 4 vCPUs (AMD EPYC), summing to 60 s.", "PBEsol+U search for the lowest filling of the orbitals (20 atoms, 3×3×3 k-mesh, spin-polarised, light settings): 1.7 min on 4 vCPUs (AMD EPYC).", "Together these used 3.0 vCPU-hours."]}}